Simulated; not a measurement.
{"title": "The residual resistivity of Cu2Al3 (D513) with a long-range order of 0.00", "composition, at.%": {"Al": 60.0, "Cu": 40.0}, "the perfect crystal": "Cu2Al3 (D513), P-3m1 (164)", "series": ["The residual resistivity of Cu2Al3 (D513) as it loses its order", "The residual resistivity of aluminides with a long-range order of about 0"], "method": "The Kubo–Greenwood formula, summed by our own script on the levels and velocities of plane-wave PAW DFT in VASP 6.6.1, in r²SCAN, PBEsol and LDA, all on structures that PBEsol relaxed at 400 eV on 2×2×2 k-points. Each method has one self-consistent run on each cell, on 8 other inequivalent k-points, at 400 eV, with a Gaussian smearing of 0.1 eV and the PBE PAW datasets Al and Cu. The runs have no spin, and no moments were tried. A periodic cell conducts perfectly by itself, so each one's conductivity, as a mean over directions, was summed with an added scattering rate η of 0.1 to 0.5 eV (a Lorentzian's half width), and fitted to 1/(ρ + aη) + cη. The result is the cells' mean ρ, and the extrapolation is our own. The atoms are at rest, so it leaves out phonons, as well as grain boundaries, surfaces, spin–orbit coupling and localisation beyond the cell.", "structures found by": "Three supercells of different shapes each had 120 Al and 80 Cu sites. In each, 48 random atoms of each element swapped places. The long-range order is 1 less the shares of each element's sites that hold the other, so that 0 is random. Each cell was shaken and relaxed on the learned potential PET-MAD, and PBEsol then relaxed its atoms and its cell. The disorder is frozen in, and wasn't annealed. We didn't calculate whether the crystal would hold so much, or would hold it in this form, so a real film may instead have other defects, clusters or a second phase.", "our tests": "We compared about 680 of our results with about 3 defects for each 100 sites, in PBEsol, with the dilute limit by another method and program, which they needn't match exactly. In hosts with ample carriers, about 530 defects with no spin gave a median of 0.99 times that limit, with four fifths between 0.78 and 1.22 times, and all between 0.3 and 2.5. Another 70 weak scatterers, whose limit is under 5 µΩ·cm, gave 0.8 to 2.3 times, and 34 that were run with spin 0.2 to 1.9. In semimetals and other hosts with few carriers, 46 gave 0.1 to 3.3 times. That leaves out the cases that we call unresolved and ten whose guests lay in another place, and no larger amount was compared. The functionals share these errors, so their spread is no bound on them.", "lab check": "This method narrowly passed its lab check on crystals. r²SCAN (or PBEsol, for three with moments) was off by a factor of 1.32 on average, where our limit for passing is 1.35, against the measured residual resistivities of 21 crystals with 2 to 26% of vacancies or solutes. It gave 0.6 to 1.3 times the measured value, but 3.5 times for one nitride whose perfect crystal is unstable. It put in the right order all ten pairs that differ only in amount, and whose measured values differ by over 20%. None had interstitials or exchanged atoms, and none was of NiAl, TiN, Ru, Mo, Rh or Ir.", "doubts": ["Some of these results are doubtful; see the notes after them."], "results": {"r²SCAN": {"the residual resistivity, in µΩ·cm": 58.0, "the same from each cell alone, µΩ·cm": [50.4, 64.5, 59.0], "the same from η of 0.2 to 0.6 eV, µΩ·cm": 60.9, "states at the Fermi level, per eV and atom": 0.28, "the perfect crystal's states there": 0.16, "energy over the perfect crystal, eV per atom": 0.142}, "PBEsol": {"the residual resistivity, in µΩ·cm": 51.5, "the same from each cell alone, µΩ·cm": [45.1, 57.3, 52.0], "the same from η of 0.2 to 0.6 eV, µΩ·cm": 54.1, "states at the Fermi level, per eV and atom": 0.31, "the perfect crystal's states there": 0.21, "energy over the perfect crystal, eV per atom": 0.119}, "LDA": {"the residual resistivity, in µΩ·cm": 50.2, "the same from each cell alone, µΩ·cm": [43.9, 56.0, 50.7], "the same from η of 0.2 to 0.6 eV, µΩ·cm": 52.7, "states at the Fermi level, per eV and atom": 0.31, "the perfect crystal's states there": 0.22, "energy over the perfect crystal, eV per atom": 0.128}}, "the methods' range, as % of their mean": 15, "each element's rough share of the states at the Fermi level within the atoms' spheres, in r²SCAN, %": {"Al": 37, "Cu": 63}, "the relaxed cells, in PBEsol": {"density, g/cm³": 4.72, "the perfect crystal's density, g/cm³": 4.76, "swelling over the perfect crystal with as many sites, % by volume (unsure by 0.5 points or more)": 0.7, "the largest principal strain of any cell against the perfect crystal, at equal volumes, % (unsure by up to 2 points)": 4.8, "rms move of the atoms from their sites, Å": 0.85, "shortest and typical distance from an atom of the first element to the nearest of the second, Å": {"Cu–Cu": [2.36, 2.5], "Cu–Al": [2.34, 2.45], "Al–Al": [2.51, 2.66]}}, "the first cell": {"vectors, Å": [[-5.996, 10.84, 4.968], [12.001, 7.196, 0.086], [-2.135, 3.652, -15.153]], "atoms, Å": [["Al", 11.65, 7.72, -1.47], ["Al", -2.21, 6.16, -13.48], ["Al", -0.07, 4.65, -11.96], ["Al", -1.81, 6.37, -10.74], ["Al", -0.15, 4.85, -14.57], ["Al", 9.64, 11.28, -9.22], ["Al", -0.18, 7.15, -6.32], ["Al", -2.02, 3.94, -6.53], ["Al", -0.21, 6.88, -0.88], ["Al", -1.53, 3.09, -0.91], ["Al", -2.08, 5.64, 1.5], ["Al", -1.79, 8.57, -12.25], ["Al", -4.18, 9.26, -10.9], ["Al", 7.98, 14.02, -9.2], ["Al", -4.05, 9.66, -8.23], ["Al", -3.78, 9.87, -5.59], ["Al", -1.92, 8.72, -9.46], ["Al", -2.06, 8.51, -2.17], ["Al", -3.46, 6.76, -0.74], ["Al", -4.06, 9.75, 1.76], ["Al", -2.38, 7.95, 2.99], ["Al", -6.07, 13.26, -10.69], ["Al", -1.91, 8.6, 0.54], ["Al", 5.36, 17.88, -8.15], ["Al", -4.38, 12.16, -7.14], ["Al", 0.12, 3.11, -8.01], ["Al", -3.77, 12.34, -2.02], ["Al", -4.54, 12.15, -4.43], ["Al", -5.93, 10.79, -1.29], ["Al", 1.48, 3.36, -1.16], ["Al", 1.8, 3.61, -5.4], ["Al", 1.81, 5.53, -3.12], ["Al", 4.15, 4.77, -1.88], ["Al", 4.09, 4.93, -4.52], ["Al", 0.41, 9.92, -13.23], ["Al", 2.02, 8.24, -11.63], ["Al", 4.39, 4.62, 0.69], ["Al", 0.48, 7.48, -9.3], ["Al", -0.31, 9.99, -5.61], ["Al", 1.77, 8.37, -4.69], ["Al", -3.46, 13.93, -11.05], ["Al", -2.13, 11.16, -10.85], ["Al", -2.1, 12.84, -8.65], ["Al", 0.05, 12.13, -7.07], ["Al", -2.1, 12.69, -5.61], ["Al", 0.47, 11.87, -9.64], ["Al", -1.9, 10.98, -3.61], ["Al", -1.03, 13.56, -2.94], ["Al", 0.23, 11.66, -1.62], ["Al", 2.0, 10.88, -3.72], ["Al", -1.85, 13.02, 3.96], ["Al", -1.79, 11.42, 1.39], ["Al", 2.07, 5.98, -13.25], ["Al", -2.1, 15.2, -7.17], ["Al", 1.65, 5.44, -7.95], ["Al", -2.28, 15.35, -4.5], ["Al", 3.62, 10.11, -13.1], ["Al", 5.32, 8.19, -12.01], ["Al", 5.61, 8.69, -14.46], ["Al", 3.49, 7.28, -9.33], ["Al", 4.08, 9.53, -7.93], ["Al", 6.4, 8.56, -6.79], ["Al", 4.13, 9.87, -5.32], ["Al", 6.21, 8.47, -9.4], ["Al", 4.03, 7.21, -6.31], ["Al", 3.92, 8.14, -3.19], ["Al", 3.11, 9.85, -1.0], ["Al", 3.9, 7.33, -0.48], ["Al", 3.78, 9.38, 2.0], ["Al", 2.49, 13.75, -10.59], ["Al", 5.97, 8.88, 0.6], ["Al", 4.16, 12.18, -7.01], ["Al", 3.55, 11.67, -9.55], ["Al", 1.71, 13.62, -3.32], ["Al", 3.83, 12.15, -1.94], ["Al", 1.95, 13.44, -0.62], ["Al", 4.18, 12.35, -4.42], ["Al", 1.39, 11.03, 0.88], ["Al", 2.12, 13.33, 2.5], ["Al", -0.2, 14.4, -11.06], ["Al", 4.05, 11.77, 0.76], ["Al", -0.33, 16.9, -8.69], ["Al", -0.32, 16.81, -5.83], ["Al", 0.16, 14.28, -5.49], ["Al", -0.21, 16.77, -3.17], ["Al", 6.28, 6.03, -5.64], ["Al", -0.26, 13.71, 1.22], ["Al", 6.05, 6.27, -2.97], ["Al", 1.81, 15.5, 0.86], ["Al", -1.95, 3.65, -3.77], ["Al", 10.42, 8.2, -3.94], ["Al", 8.13, 7.34, -1.25], ["Al", 6.04, 13.29, -13.01], ["Al", 8.08, 12.22, -11.54], ["Al", 5.49, 13.6, -10.47], ["Al", 9.96, 8.14, 0.73], ["Al", 5.78, 10.9, -11.44], ["Al", 6.31, 11.29, -8.79], ["Al", 6.01, 10.47, -3.45], ["Al", 8.11, 11.62, -1.96], ["Al", 5.87, 13.35, -0.6], ["Al", 7.81, 12.03, -4.76], ["Al", 5.94, 13.26, 2.13], ["Al", 4.04, 16.75, -10.41], ["Al", 7.63, 11.81, 0.69], ["Al", 3.82, 15.1, -8.24], ["Al", 5.82, 15.8, -6.39], ["Al", 3.49, 14.63, -5.54], ["Al", 3.93, 16.67, -3.45], ["Al", 6.01, 15.45, -2.31], ["Al", 3.78, 16.47, -0.76], ["Al", 7.8, 14.68, -4.08], ["Al", 3.89, 16.71, 2.07], ["Al", 6.05, 15.61, 3.28], ["Al", 5.97, 15.73, 0.59], ["Al", 1.59, 17.94, -10.68], ["Al", 7.66, 9.43, -12.86], ["Al", 3.78, 19.68, -9.34], ["Al", 9.63, 8.2, -6.7], ["Al", 3.65, 19.18, -4.46], ["Cu", -1.83, 6.35, -8.1], ["Cu", -2.28, 6.23, -5.54], ["Cu", -0.11, 5.01, -9.57], ["Cu", -2.39, 6.12, -3.0], ["Cu", -0.37, 4.81, -2.18], ["Cu", -0.18, 4.95, -4.85], ["Cu", -0.07, 4.72, 0.42], ["Cu", -2.04, 8.7, -7.01], ["Cu", -4.08, 7.46, -6.73], ["Cu", -4.16, 9.92, -3.09], ["Cu", -4.04, 9.25, -0.68], ["Cu", -1.93, 8.48, -4.56], ["Cu", -6.31, 13.33, -8.21], ["Cu", -6.44, 13.42, -5.51], ["Cu", -4.23, 11.84, -9.64], ["Cu", 5.79, 18.15, -5.65], ["Cu", -0.3, 2.35, -5.68], ["Cu", 0.28, 2.55, -3.18], ["Cu", -3.89, 11.82, 3.06], ["Cu", -4.12, 11.91, 0.4], ["Cu", 2.1, 5.68, -0.52], ["Cu", 0.0, 7.39, -13.92], ["Cu", -0.03, 9.61, -10.74], ["Cu", -0.08, 9.75, -8.07], ["Cu", 1.95, 8.05, -7.3], ["Cu", 1.97, 9.64, -9.24], ["Cu", -0.14, 7.06, -3.49], ["Cu", 0.07, 9.5, -3.14], ["Cu", 1.82, 7.91, -1.99], ["Cu", 0.1, 9.4, -0.62], ["Cu", -0.03, 7.1, 1.68], ["Cu", -0.13, 9.49, 2.11], ["Cu", -0.23, 12.03, -12.04], ["Cu", 1.9, 8.3, 0.6], ["Cu", -1.95, 13.26, -0.56], ["Cu", -2.06, 10.75, -1.04], ["Cu", 2.99, 2.97, -3.21], ["Cu", 0.15, 11.92, 2.9], ["Cu", -4.14, 14.32, -8.59], ["Cu", 1.94, 5.9, -10.73], ["Cu", -2.15, 15.48, -9.67], ["Cu", -4.08, 14.27, -5.85], ["Cu", 3.79, 4.63, -6.95], ["Cu", 1.99, 6.06, -5.59], ["Cu", 0.29, 14.14, 4.34], ["Cu", 4.0, 9.45, -10.52], ["Cu", 5.98, 8.52, -1.82], ["Cu", 5.97, 8.28, -4.45], ["Cu", 3.88, 12.38, -12.07], ["Cu", 1.98, 10.9, -11.43], ["Cu", 2.13, 13.26, -8.07], ["Cu", 2.01, 12.66, -5.59], ["Cu", 2.01, 10.48, -6.69], ["Cu", 4.07, 12.04, 3.21], ["Cu", -0.09, 14.33, -8.48], ["Cu", 1.64, 15.72, -7.03], ["Cu", 1.74, 15.75, -9.5], ["Cu", 1.86, 15.72, -2.1], ["Cu", 1.75, 16.18, -4.58], ["Cu", 1.92, 15.74, 3.29], ["Cu", 5.98, 6.16, -0.49], ["Cu", 8.22, 7.19, -4.43], ["Cu", 8.26, 9.22, -2.87], ["Cu", 8.1, 9.65, -0.39], ["Cu", 5.91, 13.64, -7.97], ["Cu", 8.0, 12.3, -7.29], ["Cu", 5.96, 13.51, -5.53], ["Cu", 6.12, 12.96, -3.01], ["Cu", 5.79, 10.87, -0.95], ["Cu", 5.81, 15.66, -12.02], ["Cu", 2.73, 17.65, -8.33], ["Cu", 3.69, 17.0, -6.04], ["Cu", 6.01, 15.73, -9.31], ["Cu", 3.96, 14.3, 0.75], ["Cu", 3.97, 16.78, 4.59], ["Cu", 3.82, 19.47, -6.89], ["Cu", 7.96, 9.98, -10.45], ["Cu", 1.66, 18.36, -6.15], ["Cu", 8.16, 9.82, -7.89], ["Cu", 8.11, 9.62, -5.28]]}, "notes_on_the_results": {"doubts": ["In the relaxation up to 36% of a cell's atoms on sites moved by over 0.6 Å, so the lattice has partly rebuilt itself, and the name says only how it began.", "A cell changed its shape by 5%, which a film's surroundings might not allow.", "A relaxation stopped early, with forces of up to 0.28 eV/Å and pressures of up to 0.7 GPa."]}, "run_times": ["relaxations with the learned potential PET-MAD, and not DFT, 4 runs (200 atoms): 24 to 1,196 s each on 4 vCPUs (Intel Xeon).", "PBEsol relaxation, in VASP, 13 runs (200 atoms): 349 to 6,898 s each on 32 vCPUs (AMD EPYC, Intel Xeon).", "r²SCAN single point with optical matrix elements, in VASP, 6 runs (200 atoms): 1,611 to 3,763 s each on 32 vCPUs (AMD EPYC, Intel Xeon).", "PBEsol single point with optical matrix elements, in VASP, 6 runs (200 atoms): 1,115 to 1,929 s each on 32 vCPUs (AMD EPYC).", "LDA single point with optical matrix elements, in VASP, 6 runs (200 atoms): 1,013 to 2,265 s each on 32 vCPUs (AMD EPYC, Intel Xeon)."]}